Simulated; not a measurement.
{"formula": "Ba2ZrRuO6", "space_group": "Fm-3m", "property": "dilute substitutional solute", "of": {"solute": "N", "on_the_site_of": "O"}, "method": {"name": "r²SCAN supercell, relaxed in a fixed cell and corrected for its strain", "program": "dft", "known_error": "In pure non-magnetic metals, plain r²SCAN missed 22 measured heats of solution by 0.13 eV on average and up to 0.5, 32 changes of volume by 0.6 Å³ and up to 3.8, with transition metals' the worst, and 18 bindings with a vacancy by 0.07 eV and up to 0.2, and all three heats at saturation were 0.3 to 0.7 eV too high; no compound was checked; no magnet was checked in this functional."}, "notes": ["One atom of N took the place of one of O in a ferromagnetic supercell of 60 atoms that repeats every 10.0 Å, and the atoms were relaxed in the fixed cell.", "The remaining notes are on the crystal's structure and ground state.", "Without a U, r²SCAN can turn an insulating oxide or halide with moments into a metal.", "r²SCAN can give a metal moments that are too large, or that the real one lacks, and can choose the wrong order."], "caution": "The crystal's structure or ground state is in some doubt; see the notes after the results.", "structure": {"cell": {"a": 8.195}, "sites": [["Ba", "8c", 0.25, 0.25, 0.25], ["Zr", "4a", 0, 0, 0], ["Ru", "4b", 0.5, 0.5, 0.5], ["O", "24e", 0.2554, 0, 0]], "relaxed_in": "r²SCAN", "starting_structure": "a calculated one from the Alexandria database"}, "values": {"replaces": "O", "heat_of_solution_from_its_element_eV": 1.48, "chemical_potential_of_the_replaced_atom_for_that_heat_from_its_element_eV": -2.23, "heat_of_solution_at_saturation_eV": 1.48, "change_of_volume_Å3_per_solute_atom": 1.8, "solute_moment_μB": 0.4}, "ground_state": {"method": "r²SCAN", "program": "dft", "energy_above_hull_meV_per_atom": 0, "magnetic_order": "ferromagnetic"}, "notes_on_the_results": {"notes": ["Its heat of solution on O is 1.48 eV, counted from N₂ molecules. That is for the growth of the host that favours the solute most, with a chemical potential, counted from the element at 0 K, of −2.23 eV for O, in equilibrium with elemental Ru, solid BaZrO₃ from the Materials Project, solid Ba₄ZrRu₃O₁₂ from the Materials Project and solid Ba₄Ru₃O₁₀ from the Materials Project. None of the compounds of N that were calculated would form first in that growth, so the heat at saturation is the same. The higher the heat at saturation, the less dissolves there. The other elements' sites weren't calculated, and may be cheaper.", "Relaxing moves the nearest atoms: 1 Ru by 0.10 Å inwards; 1 Zr by 0.01 Å inwards. The N ends 0.06 Å off the site, and as nearest neighbours has 1 Ru at 1.85 Å and 1 Zr at 2.14 Å. By the cell's stress and the host's bulk modulus, each atom of N would swell the crystal by 1.8 Å³, or 13% of a mean atom's volume. The N has a moment of 0.39 μB, along the host's. It changes the crystal's net moment by +1.00 μB.", "No site between the atoms was calculated. The cell was relaxed again after the N had been pushed 0.3 Å off its place, so that no symmetry could hold it. That gained no more than 0.02 eV. A lower form may still have been missed. Zero-point motion and the entropy of vibrations are left out.", "The remaining notes are on the crystal's structure and ground state.", "The Ru ions lie on a symmetry axis and, by a rough count from the net moment, may have their d level partly filled. Uniform strains that split it led to no clearly lower state, but no run started from a Jahn–Teller distortion that alternates from ion to ion. So r²SCAN could have missed a gap that needs such a distortion, or an order of the orbitals or charges.", "The ground state leaves out spin–orbit coupling, which is strong on Ru, and can change or remove the moments, and with them the order and any gap."]}, "run_times": {"this_property": ["Choice of a supercell: 2 s on 16 vCPUs (Intel Xeon).", "r²SCAN single point, 3 runs (10 atoms, 1,152 k-points, spin-polarised): 2.4 to 3.2 min each on 4 vCPUs (Intel Xeon), summing to 8.1 min.", "r²SCAN single point (60 atoms, 192 k-points, spin-polarised): 6.5 min on 16 vCPUs (Intel Xeon).", "r²SCAN relaxation in a fixed cell, 3 runs (60 atoms, 3×3×3 k-mesh, spin-polarised): from 62 s (5 steps) to 3.6 min (8 steps) on 16 vCPUs, summing to 7.9 min.", "Together these used 4.4 vCPU-hours.", "Its runs, timed or not, include those on the perfect crystal, but not any shared ones behind its elements' energies and its competing phases."]}}